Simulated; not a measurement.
{"subject": "Segregation of Cl in place of Ru to the Σ3 (111)[1-10] symmetric tilt boundary of RuAl (CsCl type)", "series": ["Guests in place of Ru at the Σ3 (111)[1-10] symmetric tilt boundary of RuAl (CsCl type), in which the guest changes", "Cl in place of Ru at the grain boundaries of RuAl (CsCl type), in which the boundary changes"], "method": "Plane-wave PAW r²SCAN, at a cutoff of 450 eV, with no spin–orbit coupling, zero-point energy or entropy. The periodic cell has 112 sites and one guest for every 0.62 nm² of the boundary, 8.4 Å from its images. Its size is fixed, and its second boundary, whose atoms are held, is 12.5 Å away. The learned potential PET-MAD proposed forms at the boundary from 24 starts. r²SCAN relaxed 2 of those forms, mostly the likeliest to be lowest. The perfect crystal, in a cell of 128 sites, was searched likewise. Throughout, the perfect crystal included, the guest replaces one Ru atom. It may prefer another sort of site, which isn't compared here. A guest beside a vacancy wasn't tried, and a large one may lie lower there. Relaxations ran to 0.015 eV/Å, looser than the program's default, on 6 k-points with a Gaussian smearing of 0.25 eV. Each energy is a single point on 39 k-points, at a smearing of 0.15 eV, with a search for lower electronic states, extrapolated to no smearing. In those the program solves a few k-points and interpolates to the rest, which isn't its default, and the search's trials take a coarser mesh. The other cells' meshes are about as dense. The other methods are such single points on r²SCAN's lowest structures, scaled to their own volume of RuAl: PBEsol (390 eV, lengths × 0.9975) and RPBE (390 eV, lengths × 1.0131). Neighbours are an element's atoms up to 1.25 times as far as its nearest. A segregation energy is a form's energy less that of the guest's lowest form in the perfect crystal, so a negative one means that the boundary binds it. Whether the guest would dissolve or precipitate isn't tested.", "known_errors": "In our tests on 6 cases in conducting compounds, twice the area moved the lowest segregation energy by 0.03 eV on average (3% of the mean size, and at most 0.05 eV), and the change in the work of separation by 0.02 eV on average (2% of the mean size, and at most 0.03 eV). Harder searches on other potentials found a form over 0.05 eV lower, in the bulk or at the boundary, in 1 of 20 random cases, and on the faces in 1 of 20. The wider cells were of NiAl, RuAl and TiN, the searches were in those, ZrN and TaN, and neither had a silicide or an antisite.", "lab_check": "Too few measurements could be compared to pass or fail our segregation energies in conducting compounds. Against the only one, a loosely measured free energy in NiAl, r²SCAN bound the guest too strongly, by 438% of the measured size.", "clean_boundary": {"method": "r²SCAN", "crystal": "CsCl type", "sigma": 3, "disorientation_deg": 60.0, "energy_J_m2": 1.557, "excess_volume_A": 0.43, "work_of_separation_J_m2": 4.41, "roomiest_hole_radius_A": 2.08, "roomiest_hole_radius_in_the_bulk_A": 1.67, "repeat_in_coincidence_cells": 1, "found_by": "A search of 1,140 trials on interatomic potentials, ranked by the learned PET-MAD, varied the grains' slide, the boundary's number of atoms and its repeat, at the crystal's composition. r²SCAN relaxed the lowest candidates, and this is the lowest of those that ended soundly, or the simplest that ties with it."}, "in_the_perfect_crystal": [{"form": "in place of Ru", "r²SCAN": {"site_without_the_guest": {"neighbours": "8 Al at a mean 2.58 Å and 6 Ru at a mean 2.98 Å", "Voronoi_volume_A3": 13.3}, "guest_off_that_site_A": 0.55, "guest_to_neighbours_A": {"Al": [2.36, 2.66, 2.66, 2.68, 2.94], "Ru": [2.63, 2.65, 2.65]}, "guest_Voronoi_volume_A3": 14.9, "largest_move_of_the_host_A": 0.32, "guest_Bader_charge_e": -0.89}}], "at_the_boundary": [{"form": "in place of Ru, 1.2 Å from the plane", "such_places_per_nm2": 12.98, "r²SCAN": {"site_without_the_guest": {"neighbours": "4 Ru at a mean 2.70 Å and 7 Al at a mean 2.63 Å", "Voronoi_volume_A3": 13.6}, "guest_off_that_site_A": 0.53, "guest_to_neighbours_A": {"Ru": [2.27, 2.7, 2.7], "Al": [2.34, 2.69, 2.69, 2.75]}, "guest_Voronoi_volume_A3": 15.0, "largest_move_of_the_host_A": 0.24, "guest_Bader_charge_e": -0.96, "segregation_energy_eV": -0.89}}, {"form": "in place of Ru, 3.4 Å from the plane", "such_places_per_nm2": 12.98, "r²SCAN": {"site_without_the_guest": {"neighbours": "8 Al at a mean 2.62 Å and 6 Ru at a mean 2.96 Å", "Voronoi_volume_A3": 13.5}, "guest_off_that_site_A": 0.76, "guest_to_neighbours_A": {"Al": [2.33, 2.65, 2.65, 2.65, 2.89, 2.9, 2.9], "Ru": [2.6, 2.6, 2.6]}, "guest_Voronoi_volume_A3": 14.5, "largest_move_of_the_host_A": 0.33, "guest_Bader_charge_e": -0.9, "segregation_energy_eV": -0.01}}], "lowest_form": {"segregation_energy_eV": {"r²SCAN": -0.89, "PBEsol": -1.05, "RPBE": -0.88}, "agreement": "The methods agree on the sign. In r²SCAN, PBEsol and RPBE the boundary binds the guest. They span 0.17 eV, or 16% of the largest."}, "cohesion": {"method": "The cell is parted at a weak cut, though not the weakest, by 13 Å of vacuum, with a dipole correction, and relaxed. The change in the work of separation is the guest's energy on the faces less that in its lowest form at the boundary (Rice and Wang's measure), so a positive one strengthens it and a negative one embrittles it. This is ideal brittle parting, with no plasticity, and it matters only as far as the guest gathers there. r²SCAN relaxed 3 of the potential's forms on the faces.", "lab_check": "Too few measurements could be compared to pass or fail our changes to cohesion in conducting compounds. r²SCAN had the right sign for 0 of 2 guests that mechanical tests find to strengthen NiAl's boundaries, or for 2 of 2 with the guest left where the cut finds it. No other compound was checked.", "doubts": ["Some of these results are doubtful; see the notes after them."], "with_the_guest_in_its_lowest_form_on_or_just_under_either_face": {"form": "1.7 Å beyond the outermost plane of a face that ends in Al, with one Ru site left empty on the other face", "r²SCAN": {"site_without_the_guest": {"neighbours": "4 Al at a mean 2.52 Å and 3 Ru at a mean 2.81 Å"}, "guest_to_neighbours_A": {"Al": [2.21], "Ru": [2.54]}, "largest_move_of_the_host_A": 0.21, "guest_Bader_charge_e": -0.77, "change_in_work_function_eV": 0.2, "segregation_energy_eV": -6.3}, "change_in_work_of_separation_eV_per_guest": {"r²SCAN": -5.41, "PBEsol": -5.32, "RPBE": -5.22}, "at_this_coverage": {"r²SCAN": {"J_m2": -1.41, "percent_of_the_clean_work": -31.9}}, "agreement": "The methods agree on the sign. In r²SCAN, PBEsol and RPBE it lowers the work of this parting, which may not be the easiest. They span 0.19 eV, or 4% of the largest."}, "with_the_guest_left_where_that_cut_finds_it": "the same form", "notes_on_the_results": {"doubts": ["In r²SCAN, PBEsol and RPBE, on the faces, the cell without the guest is magnetic, and the guest can change its moments.", "So its faces are metastable, and the value of a guest that disturbs them is unsure by up to about 0.8 eV."]}}, "structure": {"about": "The lowest form at the boundary, relaxed in r²SCAN, in Å, from the guest outwards. The boundary is normal to z.", "cell": [[8.437, 0.0, 0.0], [4.219, 7.307, 0.0], [0.0, 0.0, 24.968]], "atoms": "Cl 0.00 0.00 0.00; Ru -0.46 -0.26 2.20; Al 1.85 1.07 -0.96; Al 1.80 -1.58 1.21; Al -0.47 2.36 1.20; Ru 1.66 -1.44 -1.56; Ru -0.42 2.16 -1.57; Al -0.50 -0.29 -2.68; Al -0.44 -2.74 -0.95; Al -2.60 0.99 -0.95; Al -2.56 -1.47 1.19; Ru -2.61 -1.50 -1.55; Al 1.61 0.93 3.08; Ru 1.67 3.44 -0.05; Ru 3.82 -0.27 -0.06; Ru 1.62 0.94 -3.42; Al -0.46 -2.63 3.07; Al -2.51 0.92 3.07; Ru -0.45 -2.69 -3.43; Ru -2.56 0.96 -3.43; Ru 3.77 -0.23 2.29; Ru 1.68 3.38 2.29; Ru -0.45 2.22 3.80; Ru 1.69 -1.50 3.80; Al 3.75 2.17 1.02; Al 3.76 -0.25 -2.67; Al 1.67 3.39 -2.67; Ru 3.81 2.20 -1.66; Al -0.45 -0.25 4.78; Al 1.66 -1.49 -4.28; Al -0.46 2.18 -4.28; Ru -2.57 -1.48 3.81; Ru -0.46 -0.26 -5.17; Al -2.57 -1.48 -4.28; Al -4.71 -2.72 -0.85; Ru 3.77 2.18 3.70; Ru 1.66 0.96 5.61; Al 3.76 2.17 -4.30; Al 3.77 -0.25 4.87; Al 1.66 3.40 4.87; Al -4.65 -2.68 3.12; Ru -0.45 -2.69 5.62; Ru -2.56 0.96 5.62; Al 1.65 0.96 -6.05; Ru -4.68 -2.70 -3.39; Ru 3.76 -0.27 -5.16; Ru 1.65 3.39 -5.16; Al -0.46 -2.70 -6.05; Al -2.57 0.95 -6.05; Ru 5.86 3.39 -0.01; Al 1.66 -1.47 6.48; Al -0.45 2.18 6.48; Al -2.56 -1.47 6.48; Ru 5.83 3.37 2.34; Ru 1.65 -1.48 -6.90; Ru -0.46 2.17 -6.90; Al 5.89 3.40 -2.63; Ru -0.45 -0.26 7.33; Ru -2.57 -1.48 -6.90; Al -0.46 -0.27 -7.65; Al 3.77 2.18 6.47; Ru -4.67 -2.69 5.65; Al -4.68 -2.70 -6.02; Ru 3.76 2.17 -6.91; Ru 3.77 -0.26 7.36; Ru 1.66 3.39 7.36; Al 5.88 3.40 4.90; Al 1.65 0.96 8.23; Ru 5.87 3.39 -5.15; Al 1.65 3.39 -7.64; Al 3.76 -0.27 -7.64; Al -0.45 -2.69 8.23; Al -2.56 0.96 8.23; Ru 1.65 0.95 -8.77; Ru -0.46 -2.70 -8.77; Ru -2.57 0.95 -8.77; Ru 1.66 -1.48 9.10; Ru -0.45 2.17 9.10; Ru -2.56 -1.48 9.10; Al 1.65 -1.48 -9.43; Al -0.46 2.17 -9.43; Al -0.45 -0.26 9.83; Al -4.67 -2.69 8.25; Al -2.57 -1.48 -9.43; Ru 5.87 3.39 7.37; Ru 3.76 2.17 9.10; Al 5.87 3.39 -7.64; Ru -0.46 -0.26 -10.23; Ru -4.68 -2.70 -8.77; Al 3.76 2.17 -9.43; Al 3.76 -0.26 9.84; Al 1.66 3.39 9.84; Ru 3.76 -0.26 -10.23; Ru 1.65 3.39 -10.23; Ru 1.65 0.96 10.97; Ru -2.56 0.96 10.97; Ru -0.46 -2.70 10.97; Al 1.65 0.96 -11.39; Al -0.46 -2.70 -11.39; Al -2.57 0.96 -11.39; Al 1.65 -1.48 11.62; Al -0.46 2.17 11.62; Al 5.87 3.39 9.85; Al -2.57 -1.48 11.62; Ru -4.67 -2.70 10.97; Ru 5.87 3.39 -10.23; Al 3.76 2.17 11.62; Ru -0.46 -0.26 12.42; Al -4.68 -2.70 -11.39; Ru 3.76 -0.26 12.42; Ru 1.65 3.39 12.42; Ru 5.87 3.39 12.42"}, "run_times": ["relaxations with the learned potential PET-MAD, which propose the guest's sites, 3 runs (112 to 128 atoms): 54 to 165 s each on 16 vCPUs (AMD EPYC, Intel Xeon).", "r²SCAN relaxation, 11 runs (112 to 128 atoms): 88 to 2,299 s each on 8 vCPUs (AMD EPYC, Intel Xeon).", "r²SCAN single point, with a search for lower electronic states, in the DFT code (128 atoms): 162 s on 16 vCPUs (AMD EPYC).", "r²SCAN single point, with a search for lower electronic states, in the DFT code, 4 runs (112 to 128 atoms): 33 to 85 s each on one H200.", "PBEsol stresses of the perfect crystal, for its lattice, in the DFT code (2 atoms): 5 s on 16 vCPUs (AMD EPYC).", "PBEsol single point, with a search for lower electronic states, in the DFT code, 2 runs (128 atoms): 22 to 23 s each on one H100.", "RPBE stresses of the perfect crystal, for its lattice, in the DFT code (2 atoms): 5 s on 16 vCPUs (AMD EPYC).", "RPBE single point, with a search for lower electronic states, in the DFT code, 3 runs (112 to 128 atoms): 18 to 65 s each on one H200.", "RPBE single point, with a search for lower electronic states, in the DFT code (128 atoms): 21 s on one H100.", "r²SCAN single point, with a search for lower electronic states, in the DFT code, 3 runs (112 atoms): 705 to 793 s each on 8 vCPUs (AMD EPYC, Intel Xeon).", "PBEsol single point, with a search for lower electronic states, in the DFT code, 2 runs (112 atoms): 340 to 344 s each on 8 vCPUs (Intel Xeon).", "RPBE single point, with a search for lower electronic states, in the DFT code, 2 runs (112 atoms): 330 to 356 s each on 8 vCPUs (AMD EPYC, Intel Xeon).", "PBEsol single point, with a search for lower electronic states, in the DFT code, 2 runs (112 atoms): 42 to 49 s each on one H200."]}